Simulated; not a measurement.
{"formula": "CsNp3O9", "space_group": "P-1", "property": "Mössbauer parameters", "of": {"nucleus": "237Np"}, "method": {"name": "r²SCAN", "program": "dft", "known_error": "In our tests its isomer shifts missed 6 measured ones by 6 mm/s on average, of a range of 92."}, "notes": ["The parameters are for atoms at rest. They are calculated with harder PAW data than usual. Velocities are for the γ ray of 59.54 keV. They are calculated without the U, on the structure and in the magnetic order that r²SCAN+U gave. The coupling is eQVzz, for the ground level's tabulated quadrupole moment Q of +3886 mb (Stone, IAEA, INDC(NDS)-0833, 2021). A site's number counts its element's sites in the structure's order.", "The isomer shift is against NpAl₂, from the density at the nucleus by a straight line that is fitted to the measured shifts of 6 sites. So few sites, of which only one is in a metal, make the known error itself unsure. The one of Np(VI) was missed by 16 mm/s when it was left out of the fit. We haven't compared this nucleus's calculated couplings with measured ones.", "Spin–orbit coupling is left out, which can move the gradients at and beside Np. In our tests it moved some heavy elements' by next to nothing, and Bi's in Bi₂Se₃ by over half.", "The gradients are those of the magnetic state, whose order, uneven filling of the orbitals or slight distortion can give a site a gradient or an asymmetry that the structure's symmetry forbids.", "The line was fitted to shifts from −57 to +35 mm/s, so one outside that range may be further off.", "The remaining notes are on the crystal's structure and ground state.", "The ground state's moments on neptunium are the spins alone, without the orbital moments that spin–orbit coupling brings. The real moments on neptunium, and their order, may be quite different, or they may vanish.", "With spin–orbit coupling a gap in r²SCAN+U is usually too narrow, so it needn't be nearer the real one than the gap without.", "r²SCAN+U can choose the wrong magnetic order, or give one to a crystal that really has none.", "With a U, an order of the f orbitals can distort a crystal far more than it really does."], "caution": "The crystal's structure or ground state is in some doubt; see the notes after the results.", "values": {"sites": {"Np1": {"isomer_shift_mm_per_s": -59, "quadrupole_coupling_mm_per_s": null}, "Np2": {"isomer_shift_mm_per_s": -60, "quadrupole_coupling_mm_per_s": null}, "Np3": {"isomer_shift_mm_per_s": -35, "quadrupole_coupling_mm_per_s": null}}, "mean_isomer_shift_mm_per_s": -51}, "structure": {"cell": {"a": 4.149, "b": 7.966, "c": 8.017, "alpha": 60.83, "beta": 89.82, "gamma": 89.67}, "sites": [["Cs", "1a", 0, 0, 0], ["Np", "1e", 0.5, 0.5, 0], ["Np", "1f", 0.5, 0, 0.5], ["Np", "1h", 0.5, 0.5, 0.5], ["O", "1b", 0, 0, 0.5], ["O", "1c", 0, 0.5, 0], ["O", "1g", 0, 0.5, 0.5], ["O", "2i", 0.4945, 0.211, 0.5905], ["O", "2i", 0.4986, 0.5956, 0.1772], ["O", "2i", 0.4998, 0.196, 0.2275]], "relaxed_in": "r²SCAN+U (U = 1 eV on Np)", "starting_structure": "a calculated one from the Alexandria database"}, "ground_state": {"method": "r²SCAN+U", "program": "dft", "energy_above_hull_meV_per_atom": 0, "magnetic_order": "antiferromagnetic"}, "notes_on_the_results": {"notes": ["At Np1 the calculation gives a quadrupole coupling eQVzz of +73.25 mm/s, from Vzz = +37.4 towards a neighbouring O and η = 0.25, with Vzz in 10²¹ V/m².", "At Np2 the calculation gives a quadrupole coupling eQVzz of +40.45 mm/s, from Vzz = +20.7 at 13° to its shortest bond (to O) and η = 0.18, with Vzz in 10²¹ V/m².", "At Np3 the calculation gives a quadrupole coupling eQVzz of +47.35 mm/s, from Vzz = +24.2 at 71° to its shortest bond (to O) and η = 0.41, with Vzz in 10²¹ V/m².", "No quadrupole coupling is given as a value, since the f shell may be partly filled, and this calculation can't be relied on for which of its orbitals are filled.", "No hyperfine field is given, since at Np it usually comes mostly from the 5f electrons' orbital moment, which needs spin–orbit coupling.", "The remaining notes are on the crystal's structure and ground state.", "The crystal's structure is within 0.1 Å of space group P2/m.", "The crystal's relaxation began in space group P6/mmm with 13 atoms in the primitive cell, and didn't keep that symmetry.", "The electrons with a U may settle in several states, and this is the lowest that a search found in this cell."]}, "run_times": {"this_property": ["r²SCAN single point, 2 runs (26 atoms, spin-polarised): 60 s (3×3×3 k-mesh) and 1.9 min (120 k-points) on 16 vCPUs.", "r²SCAN single point with electric field gradients (26 atoms, 120 k-points, spin-polarised, 800 eV cutoff): 14 min on 16 vCPUs (Intel Xeon).", "Together these used 4.4 vCPU-hours."]}}